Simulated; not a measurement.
{"material": "HfO2 with Mg on 3.12% of the cation sites and compensating vacancies on 1.56% of the O sites, as a (111) film at -1% biaxial strain", "wanted": "its permittivity, stiffness and piezoelectric constants", "series": ["Fluorite oxides with 1 Mg on cation sites and 1 anion vacancy, in a cell of 32 formula units, as a (111) film at -1% strain: the host changes", "HfO2 with 1 X on cation sites and 1 anion vacancy, in a cell of 32 formula units, as a (111) film at -1% strain: the element X changes", "HfO2 with 1 Mg on cation sites and 1 anion vacancy, in a cell of 32 formula units, as a (111) film: the strain changes"], "method": "Plane-wave PAW DFT in our DFT code, at 0 K, in a neutral periodic cell of 32 formula units, Hf31MgO63, with a smooth cutoff centred at 570 eV (510 in HSE06). Structures were searched with the learned potential PET-MAD, and relaxed on the forces of r²SCAN+rVV10. The cations are in one fixed quasi-random arrangement. Vacancies and guest anions are on the lowest sites that a search of each stress-free phase found. The search for the tetragonal phase leans against forms in which Hf and Zr lose their eighth bond, so such a form can lie lower. The film is a bulk cell with no surfaces, whose plane is held at this strain from the same composition's stress-free polar phase (positive is tensile). It can stretch and shear out of that plane. The other phases are clamped to that plane, each in the lowest of the orientations that fit it best. One that wasn't found may last in an orientation that fits less well. Values in r²SCAN, PBEsol and LDA are each relaxed again in that functional, on its own lattice. Gaps are between the last filled and the first empty level on four k-points that include Γ, after a search for lower electronic states, and HSE06's are on the r²SCAN+rVV10 structures. Optical permittivities and Born charges are by perturbation theory, on k-points that our DFT code refines. The ions' harmonic response, the stiffness and the Berry phases are by finite differences on the k-point (¼, ¼, ¼).", "definitions": "Permittivities are relative and at fixed strain, stiffnesses are at fixed field, and piezoelectric constants are the proper ones. All are those of one domain, with no part from moving walls, hopping defects or a change of phase. Axes 1, 2 and 3 are x, y and z, which lie along or near each cell's a, b and c. In the polar phase a is the long axis, and c points along the polarisation as counted from the fluorite structure. The tetragonal phase has a cell like the fluorite's, and its fourfold axis is that of its largest shift, which is usually a. d33f is along the normal of the film, with the plane across it clamped. A mean is a third of the trace. Stiffnesses are the slopes of the stress in the strained state, and C13 is that of σ3. The effective polar frequency is that at which one vibration with all the Born charges' strength would give the ions' part of the permittivity. The shifts are means along axis 3, for a field or a strain along it, and linearity is tested only there. Coordinations are Hoppe's effective ones.", "known_errors": ["Mean errors of r²SCAN+rVV10 against measurements at room temperature, with marks that were set beforehand: monoclinic and polar fluorites' static permittivity, 17% on 4 values (mark 25%); bulk yttria-stabilised zirconia's static permittivity, 21% on 4 values (mark 20%) and 44% on 1 change with doping, which misses; doped tetragonal and cubic films' static permittivity, 41% on 6 values (mark 25%), which misses; yttria-stabilised zirconia's optical permittivity, 9% on 1 value (mark 10%).", "For HfO2 and its alloys alone, the sizes were off by these amounts: static permittivity −31 to +145% (8 values).", "For ZrO2 and its alloys alone, the sizes were off by these amounts: static permittivity −11 to +27% (6 values); optical permittivity +9% (1 value).", "Laboratories differ by up to about half on these permittivities. Stiffnesses, piezoelectric constants, strained films and uncompensated vacancies weren't checked against measurements.", "Against denser k-meshes, in one or two doped cells, the semilocal permittivities, stiffnesses and e33 moved by 0.2% at most, and the shears' e by under 2%, but the one k-point splits tetragonal HfO2's two equal principal values by up to 6%.", "In 16 polar cells VASP, along our DFT code's patterns of shifts, differed on average by 2.9% in the ions' part of ε33, 3.7% in e33 and 0.6% in C33.", "In 3 doped hafnias, the standard deviation between two or three quasi-random arrangements was 0 to 2% in the monoclinic phase's mean static permittivity, 1 to 5% in the polar one's, 18 to 39% in the tetragonal one's and 7 to 43% in e33.", "In 5 doped zirconias, the standard deviation between two or three quasi-random arrangements was 0 to 1% in the monoclinic phase's mean static permittivity, 1 to 10% in the polar one's, 2 to 7% in the tetragonal one's and 3 to 32% in e33."], "doubts": ["Some of these results are doubtful; see the notes after them."], "phases": {"polar orthorhombic (Pca2₁)": {"mean_static_permittivity": {"r²SCAN+rVV10": 20.2, "r²SCAN": 20.8, "PBEsol": 21.5, "LDA": 20.4}, "static_permittivity_normal_to_the_film": {"r²SCAN+rVV10": 21.1, "r²SCAN": 21.8, "PBEsol": 22.5, "LDA": 21.3}, "static_permittivity_11_22_33": {"r²SCAN+rVV10": [18.0, 21.4, 21.1], "r²SCAN": [18.5, 22.1, 21.7], "PBEsol": [19.2, 23.1, 22.1], "LDA": [18.3, 22.0, 20.9]}, "mean_optical_permittivity": {"r²SCAN+rVV10": 4.67, "r²SCAN": 4.64, "PBEsol": 5.06, "LDA": 5.08}, "e33_C_per_m2": {"r²SCAN+rVV10": -1.4, "r²SCAN": -1.26, "PBEsol": -1.35, "LDA": -1.51}, "e31_C_per_m2": {"r²SCAN+rVV10": -1.25, "r²SCAN": -1.47, "PBEsol": -1.23, "LDA": -1.01}, "e32_C_per_m2": {"r²SCAN+rVV10": -1.4, "r²SCAN": -1.4, "PBEsol": -1.36, "LDA": -1.34}, "e15_C_per_m2": {"r²SCAN+rVV10": -0.19, "r²SCAN": -0.24, "PBEsol": -0.18, "LDA": -0.13}, "e24_C_per_m2": {"r²SCAN+rVV10": 0.62, "r²SCAN": 0.62, "PBEsol": 0.66, "LDA": 0.69}, "d33f_pm_per_V": {"r²SCAN+rVV10": -2.03, "r²SCAN": -2.33, "PBEsol": -2.06, "LDA": -1.7}, "C11_C22_C33_GPa": {"r²SCAN+rVV10": [418, 412, 406], "r²SCAN": [398, 411, 409], "PBEsol": [398, 393, 388], "LDA": [432, 412, 401]}, "C23_C13_C12_GPa": {"r²SCAN+rVV10": [138, 129, 165], "r²SCAN": [136, 120, 154], "PBEsol": [134, 126, 159], "LDA": [143, 142, 178]}, "C44_C55_C66_GPa": {"r²SCAN+rVV10": [94, 95, 135], "r²SCAN": [92, 90, 130], "PBEsol": [87, 88, 126], "LDA": [91, 97, 136]}, "gap_eV": {"r²SCAN+rVV10": 4.2, "r²SCAN": 4.29, "PBEsol": 3.78, "LDA": 3.73, "HSE06": 5.38}, "lattice_constants_A": {"r²SCAN+rVV10": [5.201, 5.003, 5.036], "r²SCAN": [5.217, 5.016, 5.052], "PBEsol": [5.199, 5.004, 5.035], "LDA": [5.153, 4.964, 4.99]}, "what_explains_them_in_r²SCAN+rVV10": {"angles_deg": [89.2, 89.3, 89.2], "volume_per_cation_site_A3": 32.76, "density_g_per_cm3": 10.4, "by_element": {"Mg": {"coordination": 5.6, "bond_A": 2.094, "bader_charge_e": 1.77, "mean_born_charge_e": 2.26, "shift_against_O_pm_per_MV_per_cm": 0.95, "shift_against_O_pm_per_percent_of_strain": -1.75}, "Hf": {"coordination": 6.7, "bond_A": 2.122, "bader_charge_e": 2.73, "mean_born_charge_e": 5.17, "shift_against_O_pm_per_MV_per_cm": 0.67, "shift_against_O_pm_per_percent_of_strain": -1.01}, "O": {"coordination": 3.4, "bond_A": 2.12, "bader_charge_e": -1.37, "mean_born_charge_e": -2.58}}, "mean_stress_in_the_plane_GPa": -3.7, "anions'_mean_polar_shift_A": 0.28, "vacancies'_and_guest_anions'_sites": [{"what": "anion vacancy", "bonded_sites": ["Hf", "Hf", "Mg"], "nearest_dopant_A": 2.0}], "effective_polar_frequency_per_cm": 316, "ions'_part_of_the_permittivity_33": {"linear": 16.6, "between fields of ±1 MV/cm": 16.6}, "with_the_ions_clamped": {"e33_C_per_m2": 0.58, "C33_GPa": 458}, "ions'_part_of_e33_C_per_m2": {"linear": -1.99, "between strains of ±0.5%": -1.99}}}, "tetragonal (P4₂/nmc)": {"orientation": "It has its fourfold axis at about 55° to the film's normal.", "mean_static_permittivity": {"r²SCAN+rVV10": 32.6, "r²SCAN": 34.6, "PBEsol": 34.8, "LDA": 32.2}, "static_permittivity_normal_to_the_film": {"r²SCAN+rVV10": 29.5, "r²SCAN": 30.1, "PBEsol": 30.8, "LDA": 30.0}, "static_permittivity's_principal_values": {"r²SCAN+rVV10": [19.6, 34.4, 43.7], "r²SCAN": [19.9, 34.9, 49.0], "PBEsol": [21.1, 35.6, 47.7], "LDA": [20.7, 34.7, 41.2]}, "mean_optical_permittivity": {"r²SCAN+rVV10": 4.68, "r²SCAN": 4.66, "PBEsol": 5.08, "LDA": 5.1}, "gap_eV": {"r²SCAN+rVV10": 4.86, "r²SCAN": 4.86, "PBEsol": 4.28, "LDA": 4.28, "HSE06": 6.04}, "lattice_constants_A": {"r²SCAN+rVV10": [5.129, 5.067, 5.069], "r²SCAN": [5.148, 5.079, 5.079], "PBEsol": [5.123, 5.069, 5.069], "LDA": [5.072, 5.028, 5.029]}, "share_of_Hf_and_Zr_with_eight_bonds_of_those_that_vacancies_allow": {"r²SCAN+rVV10": 0.44, "r²SCAN": 0.41, "PBEsol": 0.44, "LDA": 0.44}, "what_explains_them_in_r²SCAN+rVV10": {"angles_deg": [88.1, 89.8, 89.3], "volume_per_cation_site_A3": 32.91, "density_g_per_cm3": 10.351, "by_element": {"Mg": {"coordination": 4.9, "bond_A": 2.056, "bader_charge_e": 1.77, "mean_born_charge_e": 2.26, "shift_against_O_pm_per_MV_per_cm": 2.0}, "Hf": {"coordination": 6.7, "bond_A": 2.131, "bader_charge_e": 2.73, "mean_born_charge_e": 5.2, "shift_against_O_pm_per_MV_per_cm": 1.36}, "O": {"coordination": 3.4, "bond_A": 2.131, "bader_charge_e": -1.37, "mean_born_charge_e": -2.6}}, "mean_stress_in_the_plane_GPa": -0.7, "anions'_mean_tetragonal_shift_along_a_b_c_A": [0.26, 0.02, 0.02], "vacancies'_and_guest_anions'_sites": [{"what": "anion vacancy", "bonded_sites": ["Hf", "Hf", "Hf", "Mg"], "nearest_dopant_A": 2.1}], "effective_polar_frequency_per_cm": 235, "ions'_part_of_the_permittivity_33": {"linear": 33.6, "between fields of ±1 MV/cm": 33.7}}}, "monoclinic (P2₁/c)": {"orientation": "It has its long axis (when stress-free) at about 55° to the film's normal, its twofold axis at about 55° to the film's normal and the normal within its acute angle.", "mean_static_permittivity": {"r²SCAN+rVV10": 21.7, "r²SCAN": 22.1, "PBEsol": 22.1, "LDA": 20.9}, "static_permittivity_normal_to_the_film": {"r²SCAN+rVV10": 19.5, "r²SCAN": 19.7, "PBEsol": 20.2, "LDA": 19.4}, "static_permittivity's_principal_values": {"r²SCAN+rVV10": [14.8, 20.5, 29.7], "r²SCAN": [15.0, 21.0, 30.3], "PBEsol": [15.6, 21.2, 29.5], "LDA": [15.2, 20.1, 27.6]}, "mean_optical_permittivity": {"r²SCAN+rVV10": 4.5, "r²SCAN": 4.47, "PBEsol": 4.87, "LDA": 4.9}, "gap_eV": {"r²SCAN+rVV10": 4.44, "r²SCAN": 4.52, "PBEsol": 4.01, "LDA": 3.96, "HSE06": 5.62}, "lattice_constants_A": {"r²SCAN+rVV10": [5.032, 5.148, 5.353], "r²SCAN": [5.045, 5.161, 5.373], "PBEsol": [5.035, 5.148, 5.354], "LDA": [4.992, 5.107, 5.301]}, "what_explains_them_in_r²SCAN+rVV10": {"angles_deg": [84.3, 87.7, 89.5], "volume_per_cation_site_A3": 34.46, "density_g_per_cm3": 9.886, "by_element": {"Mg": {"coordination": 5.3, "bond_A": 2.092, "bader_charge_e": 1.77, "mean_born_charge_e": 2.26, "shift_against_O_pm_per_MV_per_cm": 0.73}, "Hf": {"coordination": 6.3, "bond_A": 2.11, "bader_charge_e": 2.73, "mean_born_charge_e": 5.15, "shift_against_O_pm_per_MV_per_cm": 0.46}, "O": {"coordination": 3.3, "bond_A": 2.113, "bader_charge_e": -1.37, "mean_born_charge_e": -2.57}}, "mean_stress_in_the_plane_GPa": 0.1, "vacancies'_and_guest_anions'_sites": [{"what": "anion vacancy", "bonded_sites": ["Hf", "Hf", "Mg"], "nearest_dopant_A": 2.1}], "effective_polar_frequency_per_cm": 296, "ions'_part_of_the_permittivity_33": {"linear": 11.7, "between fields of ±1 MV/cm": 11.7}}}}, "changes": {"from": "HfO2 with Mg on 3.12% of the cation sites and compensating vacancies on 1.56% of the O sites, as a (111) film at 0% biaxial strain", "the polar phase's static permittivity normal to the film": {"r²SCAN+rVV10": 0.1, "r²SCAN": 0.1, "PBEsol": 0.1, "LDA": 0.1, "methods_agree_on_the_sign": "too close to tell"}, "the polar phase's e33, in C/m²": {"r²SCAN+rVV10": -0.13, "r²SCAN": -0.09, "PBEsol": -0.13, "LDA": -0.17, "methods_agree_on_the_sign": "yes"}, "the polar phase's d33 with its plane clamped, in pm/V": {"r²SCAN+rVV10": -0.47, "r²SCAN": -0.44, "PBEsol": -0.51, "LDA": -0.52, "methods_agree_on_the_sign": "yes"}, "the tetragonal phase's static permittivity normal to the film, with its fourfold axis at about 55° to the film's normal": {"r²SCAN+rVV10": -1.6, "r²SCAN": -3.5, "PBEsol": -2.9, "LDA": -1.1, "methods_agree_on_the_sign": "yes", "note": "In at least one method the other case's tetragonal cell is far from its pure phase."}, "the monoclinic phase's static permittivity normal to the film, with its long axis (when stress-free) at about 55° to the film's normal, its twofold axis at about 55° to the film's normal and the normal within its acute angle": {"r²SCAN+rVV10": -0.8, "r²SCAN": -0.8, "PBEsol": -0.6, "LDA": -0.5, "methods_agree_on_the_sign": "yes", "note": "In at least one method the other case's monoclinic cell is far from its pure phase."}}, "r²SCAN+rVV10_structure_of_the_polar_phase": {"cell_A": [[10.402, 0.076, 0.064], [0.061, 10.006, 0.064], [0.061, 0.076, 10.072]], "fractional_positions": {"Mg": "0.9707 0.9697 0.9852", "Hf": "0.9830 0.9924 0.5021; 0.0150 0.7600 0.7532; 0.0149 0.7613 0.2497; 0.9850 0.4881 0.9985; 0.9827 0.4961 0.5041; 0.0149 0.2552 0.7496; 0.0118 0.2669 0.2683; 0.7680 0.9892 0.7503; 0.7721 0.9907 0.2441; 0.7341 0.7591 0.0019; 0.7333 0.7615 0.4997; 0.7663 0.4893 0.7519; 0.7657 0.4925 0.2484; 0.7373 0.2524 0.0017; 0.7318 0.2581 0.5003; 0.4821 0.9903 0.0010; 0.4824 0.9913 0.5004; 0.5167 0.7596 0.7506; 0.5166 0.7615 0.2525; 0.4897 0.4956 0.9980; 0.4841 0.4930 0.4983; 0.5190 0.2581 0.7493; 0.5182 0.2577 0.2506; 0.2616 0.9875 0.7545; 0.2619 0.9889 0.2515; 0.2293 0.7620 0.0019; 0.2323 0.7603 0.5007; 0.2656 0.4945 0.7469; 0.2668 0.4925 0.2457; 0.2514 0.2645 0.9895; 0.2358 0.2599 0.4997", "O": "0.8639 0.8471 0.8712; 0.8815 0.8524 0.6232; 0.8690 0.8574 0.3755; 0.8748 0.8415 0.1263; 0.9356 0.5839 0.8172; 0.8141 0.5899 0.5702; 0.9329 0.5887 0.3190; 0.8143 0.5822 0.0640; 0.8706 0.3497 0.8774; 0.8812 0.3538 0.6260; 0.8670 0.3576 0.3795; 0.8889 0.3501 0.1281; 0.9335 0.0850 0.8053; 0.8129 0.0873 0.5652; 0.9364 0.0903 0.3185; 0.8337 0.0914 0.0701; 0.6155 0.8953 0.8760; 0.6312 0.8958 0.6253; 0.6178 0.8965 0.3747; 0.6306 0.8980 0.1251; 0.6823 0.6586 0.8195; 0.5637 0.6627 0.5658; 0.6840 0.6613 0.3185; 0.5649 0.6622 0.0712; 0.6199 0.3933 0.8742; 0.6324 0.3960 0.6245; 0.6172 0.3954 0.3737; 0.6371 0.3925 0.1241; 0.6834 0.1587 0.8205; 0.5640 0.1608 0.5681; 0.6864 0.1615 0.3168; 0.5662 0.1580 0.0688; 0.3676 0.8543 0.8772; 0.3799 0.8544 0.6269; 0.3681 0.8544 0.3770; 0.3805 0.8544 0.1262; 0.4345 0.5893 0.8156; 0.3152 0.5891 0.5664; 0.4325 0.5880 0.3143; 0.3139 0.5849 0.0640; 0.3740 0.3590 0.8701; 0.3833 0.3540 0.6224; 0.3670 0.3552 0.3715; 0.3893 0.3558 0.1206; 0.4280 0.0933 0.8233; 0.3137 0.0897 0.5725; 0.4318 0.0891 0.3186; 0.3051 0.0899 0.0702; 0.1166 0.8911 0.8761; 0.1306 0.8968 0.6264; 0.1170 0.8952 0.3772; 0.1300 0.8952 0.1278; 0.1837 0.6607 0.8193; 0.0656 0.6621 0.5700; 0.1855 0.6613 0.3189; 0.0683 0.6508 0.0743; 0.1224 0.3947 0.8751; 0.1334 0.3949 0.6250; 0.1177 0.4010 0.3756; 0.1328 0.3632 0.1229; 0.1784 0.1574 0.8307; 0.0644 0.1647 0.5641; 0.1809 0.1613 0.3173"}}, "notes_on_the_results": {"doubts": ["In every method the tetragonal cell has distorted with the cell's own period, and only 41 to 44% of the Hf and Zr that could have eight bonds keep them. That can halve its permittivity.", "In every method the monoclinic cell lies 26 to 29% of the way from the pure phase to the tetragonal phase, so its permittivity can be far from an undistorted one's."]}, "run_times": ["one phase's search with PET-MAD, and its r²SCAN+rVV10 relaxations in our DFT code, 3 runs (95 atoms): 520 to 894 s each on 4 vCPUs (AMD EPYC).", "one phase's search with PET-MAD, and its r²SCAN+rVV10 relaxations in our DFT code, 3 runs (95 atoms): 533 to 1,106 s each on 8 vCPUs (AMD EPYC).", "one phase's r²SCAN+rVV10 relaxations in our DFT code as a clamped film, with starts and steps from PET-MAD, 3 runs (95 atoms): 179 to 646 s each on 8 vCPUs (AMD EPYC, Intel Xeon).", "r²SCAN+rVV10 relaxations and responses to fields and strains, for 3 phases, in our DFT code (95 atoms): 4,672 s on 16 vCPUs (Intel Xeon).", "the phases relaxed again in r²SCAN, in our DFT code, with steps from PET-MAD (95 atoms): 462 s on 8 vCPUs (Intel Xeon).", "r²SCAN relaxations and responses to fields and strains, for 3 phases, in our DFT code (95 atoms): 3,304 s on 16 vCPUs (Intel Xeon).", "the phases relaxed again in PBEsol, in our DFT code, with steps from PET-MAD (95 atoms): 144 s on 8 vCPUs (AMD EPYC).", "PBEsol relaxations and responses to fields and strains, for 3 phases, in our DFT code (95 atoms): 1,743 s on 16 vCPUs (Intel Xeon).", "the phases relaxed again in LDA, in our DFT code, with steps from PET-MAD (95 atoms): 179 s on 8 vCPUs (AMD EPYC).", "LDA relaxations and responses to fields and strains, for 3 phases, in our DFT code (95 atoms): 2,306 s on 16 vCPUs (Intel Xeon).", "HSE06 single points in our DFT code, with a search for lower electronic states (95 atoms): 1,485 s on 16 vCPUs (Intel Xeon)."]}